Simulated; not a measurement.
{"material": "Ni3Sn", "space_group": "Pmmn (59)", "method": "Plane-wave PAW DFT in our DFT code, on a perfect, fully ordered crystal, which may really be disordered, or stable only at another pressure or temperature. The main method, r²SCAN, relaxed it at 0 K within its space group, and searched its primitive cell for a lower electronic or magnetic state. Its Fermi surface is in r²SCAN, PBEsol, LAK (the meta-GGA of Lebeda, Aschebrock and Kümmel), HSE06 and r²SCAN with spin–orbit coupling, all from that structure and any moments, with no further search. Spin–orbit coupling is left out unless it's named. The interpolated bands were cut into sheets at a row of energies, for a thermal mean at 295 K, and Chambers's formula was summed over the electrons' semiclassical orbits on them, without magnetic breakdown. Except in any section on phonons, the scattering isn't calculated. Every state is assumed to have either the same mean free path λ or the same relaxation time, whose size then cancels from the weak-field Hall coefficient. In r²SCAN with spin–orbit coupling the sheets are the program's coarser ones, since the run with the usual ones failed. The Hall tensors for assumed scattering in r²SCAN with spin–orbit coupling, at 295 K, and any bands' parts of them, come instead from further runs, in which our own code summed the weak-field limit of Chambers's formula over the sheets' triangles, with no orbits. Those sheets were cut at the usual accuracy, though in r²SCAN with spin–orbit coupling without the program's optional refinement.", "definitions": "The Hall tensor R is that of E = (R B) × J, and is negative for electrons. Its mean is a third of its trace. The Hall density is 1/|eR|, from that mean, and counts the carriers only for a single round pocket. ρλ is the resistivity times an equal path, and its mean is that of the mean conductivity. The Hall mobility is the size of the mean R over the mean resistivity, so in an anisotropic metal it mixes directions. It's left out where the anisotropy is extreme, or puts it above the mobility for every choice of axes. The ballistic conductance is per area of the named plane. x lies along a, y in the plane of a and b, and z at right angles to both.", "tests": "Our tests, as shares of a Hall tensor's largest component (or of 0.5e-10 m³/C, if that is more), for assumed scattering: in the main method, finer meshes and sheets moved about 4,000 metals' tensors at 0 K by a median 0.3%, about one in 100 by over 10%, and the worst by 56%. Our own sum over the triangles stands in for the orbits where the usual sheets failed, where ρλ differs over tenfold between directions, or where the tensors at 0 and 295 K lie very far apart. In PBEsol, VASP with BoltzTraP2 repeated 131 cells of up to 8 atoms within a median 2.5% for equal paths and 5% for equal times, though a tenth were over about 20% off, and the worst 73%. The finer settings moved the mean transverse magnetoresistance at 100 T nm by a median 0.3% of itself and up to 20%, where it's over 0.001%. HSE06's k-mesh is twice as coarse as the others', and neither it nor the phonons' meshes were tested.", "lab_check": "Our Hall coefficients missed their lab check, which was fixed beforehand for equal paths. In 15 nonmagnetic compounds at room temperature, two of them silicides and none an aluminide, the main method's differed from the measured ones by a median 59%, with one sign wrong, and 5 of 14 elements' signs were wrong too. For equal times the compounds' differed by 57%, with no sign wrong. With the phonons' own scattering they differed by 39%, with no sign wrong, in the 14 that gave a value. Most of the measurements are of films or were read off figures, and three doubtful ones were left out. Other studies of three of our worst misses, which we looked for only afterwards, differ from those used by up to tenfold and lie nearer to ours, so these figures may overstate our errors up to twofold.", "series": ["The Ni–Sn system: Hall coefficients", "Crystals in Pmmn with 2 Sn and 2+4 X in the primitive cell: Hall coefficients", "Crystals in Pmmn with 2+4 Ni and 2 X in the primitive cell: Hall coefficients"], "doubts": ["Some of these results are doubtful; see the notes after them."], "with_the_phonons'_scattering": {"method": "The linearised Boltzmann equation was solved at 295 K, at each functional's own 0 K lattice and without spin–orbit coupling, with harmonic phonons and their couplings from density-functional perturbation theory. It leaves out thermal expansion, anharmonicity, defects and all other scattering. The mean free path is ρλ over the resistivity, averaged over three axes.", "by_method": {"r²SCAN": {"Hall_coefficient_1e-10_m3_C": {"field along a": -0.36, "field along b": -0.07, "field along c": 0.873, "mean": 0.148}, "resistivity_uohm_cm": {"along a": 6.89, "along b": 9.34, "along c": 7.53, "mean": 7.79}, "mean_free_path_nm": 13.1, "Hall_mobility_cm2_V_s": 1.9, "cell_lengths_A": [4.224, 5.279, 4.495]}}, "the_resistivity's_lab_check": "This method missed its lab check. At room temperature the main method differed from the measured phonon-limited resistivities of 10 compounds by a factor of 1.6 on average (7 too low). Studies of one compound can differ by 70%. It differed from 16 less certain values, most of which include defects' resistance, by a factor of 1.9 on average (15 too low)."}, "Hall_coefficient_at_295_K_for_assumed_scattering_1e-10_m3_C": {"r²SCAN": {"equal_mean_free_paths": {"field along a": -0.182, "field along b": -1.8, "field along c": 0.588, "mean": -0.465}, "equal_relaxation_times": {"field along a": 0.132, "field along b": -0.206, "field along c": 0.497, "mean": 0.141}}, "PBEsol": {"equal_mean_free_paths": {"field along a": -0.167, "field along b": -1.78, "field along c": 0.545, "mean": -0.469}, "equal_relaxation_times": {"field along a": 0.171, "field along b": -0.277, "field along c": 0.447, "mean": 0.114}}, "LAK": {"equal_mean_free_paths": {"field along a": -0.233, "field along b": -1.87, "field along c": 0.679, "mean": -0.473}, "equal_relaxation_times": {"field along a": 0.053, "field along b": -0.123, "field along c": 0.612, "mean": 0.181}}, "HSE06": {"equal_mean_free_paths": {"field along a": 0.015, "field along b": -1.49, "field along c": 0.434, "mean": -0.346}, "equal_relaxation_times": {"field along a": 0.269, "field along b": -0.197, "field along c": 0.288, "mean": 0.12}}, "r²SCAN with spin–orbit coupling": {"equal_mean_free_paths": {"field along a": -0.149, "field along b": -1.87, "field along c": 0.705, "mean": -0.438}, "equal_relaxation_times": {"field along a": 0.164, "field along b": -0.165, "field along c": 0.674, "mean": 0.224}}}, "its_mean_for_equal_paths": {"sign": "All 5 methods with a value have it negative, though they share that assumption.", "range_across_methods_1e-10_m3_C": 0.127, "as_percent_of_their_mean_size": 29.0, "equal_times_give_the_opposite_sign_in": ["r²SCAN", "PBEsol", "LAK", "HSE06", "r²SCAN with spin–orbit coupling"]}, "by_band_in_r²SCAN_for_equal_paths": {"about": "The bands near the Fermi level, upwards in energy, but for those with next to no part. Two that a screw axis sticks together on a face of the zone count as one.", "bands": [{"percent_of_the_conductivity": 48.6, "part_of_the_mean_Hall_coefficient_1e-10_m3_C": 1.1}, {"percent_of_the_conductivity": 38.0, "part_of_the_mean_Hall_coefficient_1e-10_m3_C": -0.866}, {"percent_of_the_conductivity": 13.4, "part_of_the_mean_Hall_coefficient_1e-10_m3_C": -0.697}]}, "magnetoresistance": {"about": "The rise of the resistivity in a field, in % and to no finer than 0.001, for equal paths. It depends only on the field times the path. A mean is over fields and currents along x, y and z. These values have no lab check.", "transverse_mean": {"r²SCAN": {"100 T nm": 1.2, "1000 T nm": 29.0}, "PBEsol": {"100 T nm": 1.2, "1000 T nm": 29.0}, "LAK": {"100 T nm": 1.2, "1000 T nm": 29.0}, "HSE06": {"100 T nm": 1.3, "1000 T nm": 31.0}, "r²SCAN with spin–orbit coupling": {"100 T nm": 1.4, "1000 T nm": 33.0}}, "longitudinal_mean": {"r²SCAN": {"100 T nm": 0.89, "1000 T nm": 18.0}, "PBEsol": {"100 T nm": 0.89, "1000 T nm": 18.0}, "LAK": {"100 T nm": 0.86, "1000 T nm": 18.0}, "HSE06": {"100 T nm": 0.99, "1000 T nm": 20.0}, "r²SCAN with spin–orbit coupling": {"100 T nm": 0.74, "1000 T nm": 16.0}}, "in_r²SCAN_at_100_T_nm": {"field along x": {"current along x": 0.52, "current along y": 1.1, "current along z": 0.82}, "field along y": {"current along x": 1.4, "current along y": 1.5, "current along z": 1.8}, "field along z": {"current along x": 0.6, "current along y": 1.4, "current along z": 0.71}}}, "Fermi_surface": {"r²SCAN": {"rho_lambda_1e-16_ohm_m2": {"along a": 8.76, "along b": 12.8, "along c": 9.66, "mean": 10.1}, "mean_speed_1e5_m_s": 4.29, "ballistic_conductance_1e15_S_m2": {"(001)": 0.754, "(100)": 0.772, "(010)": 0.673, "(110)": 0.761, "(101)": 0.811, "(011)": 0.7, "(111)": 0.751}}, "PBEsol": {"rho_lambda_1e-16_ohm_m2": {"along a": 8.68, "along b": 12.8, "along c": 9.64, "mean": 10.1}, "mean_speed_1e5_m_s": 4.14, "ballistic_conductance_1e15_S_m2": {"(001)": 0.755, "(100)": 0.777, "(010)": 0.675, "(110)": 0.765, "(101)": 0.815, "(011)": 0.701, "(111)": 0.755}}, "LAK": {"rho_lambda_1e-16_ohm_m2": {"along a": 8.89, "along b": 12.8, "along c": 9.75, "mean": 10.2}, "mean_speed_1e5_m_s": 4.24, "ballistic_conductance_1e15_S_m2": {"(001)": 0.747, "(100)": 0.762, "(010)": 0.668, "(110)": 0.754, "(101)": 0.8, "(011)": 0.696, "(111)": 0.743}}, "HSE06": {"rho_lambda_1e-16_ohm_m2": {"along a": 8.63, "along b": 12.8, "along c": 9.35, "mean": 9.96}, "mean_speed_1e5_m_s": 6.44, "ballistic_conductance_1e15_S_m2": {"(001)": 0.779, "(100)": 0.785, "(010)": 0.684, "(110)": 0.772, "(101)": 0.828, "(011)": 0.714, "(111)": 0.763}}, "r²SCAN with spin–orbit coupling": {"rho_lambda_1e-16_ohm_m2": {"along a": 8.92, "along b": 13.1, "along c": 9.63, "mean": 10.3}, "mean_speed_1e5_m_s": 4.21, "ballistic_conductance_1e15_S_m2": {"(001)": 0.748, "(100)": 0.754, "(010)": 0.654, "(110)": 0.749, "(101)": 0.804, "(011)": 0.693, "(111)": 0.744}}}, "at_0_K": {"Hall_coefficient_1e-10_m3_C": {"r²SCAN": {"equal_mean_free_paths": {"field along a": -0.278, "field along b": -1.84, "field along c": 0.577, "mean": -0.513}, "equal_relaxation_times": {"field along a": 0.089, "field along b": -0.22, "field along c": 0.508, "mean": 0.126}}}, "largest_change_of_a_component_with_finer_meshes_and_sheets_in_r²SCAN": {"equal_mean_free_paths": {"1e-10_m3_C": 0.001, "percent_of_the_largest_component": 0.0}, "equal_relaxation_times": {"1e-10_m3_C": 0.004, "percent_of_the_largest_component": 0.8}}}, "copper_calculated_likewise": {"Hall_coefficient_at_295_K_1e-10_m3_C": {"with_the_phonons'_scattering": {"r²SCAN": -0.399, "PBEsol": -0.389, "RPBE": -0.477}, "equal_mean_free_paths": {"r²SCAN": -0.357, "PBEsol": -0.358, "LAK": -0.35, "HSE06": -0.375}, "equal_relaxation_times": {"r²SCAN": -0.452, "PBEsol": -0.453, "LAK": -0.444, "HSE06": -0.472}}, "transverse_magnetoresistance_at_100_T_nm_percent": {"r²SCAN": 0.027, "PBEsol": 0.027, "LAK": 0.027, "HSE06": 0.028}}, "structure_in_r²SCAN": {"conventional_cell": {"lengths_A": [4.2245, 5.2791, 4.4954], "angles_deg": [90.0, 90.0, 90.0]}, "primitive_vectors_A": [[4.2245, 0.0, 0.0], [0.0, 5.2791, 0.0], [0.0, 0.0, 4.4954]], "fractional_sites": [["Ni", 0.0, 0.0, 0.1957], ["Ni", 0.5, 0.5, 0.8043], ["Ni", 0.0, 0.2522, 0.6689], ["Ni", 0.0, 0.7478, 0.6689], ["Ni", 0.5, 0.7522, 0.3311], ["Ni", 0.5, 0.2478, 0.3311], ["Sn", 0.0, 0.5, 0.1705], ["Sn", 0.5, 0.0, 0.8295]]}, "notes_on_the_results": {"doubts": ["In HSE06 the program warned of a possible lower state, with a gap or unpaired spins, though true metals can get that warning too. None was searched for.", "The mean Hall coefficient's sign depends on the scattering: r²SCAN's for equal paths is the opposite of that for equal times and the phonons' own scattering in r²SCAN, and so may be wrong.", "In r²SCAN its bands' parts of the mean Hall coefficient for equal paths nearly cancel, so unequal scattering could change even its sign."]}, "run_times": ["r²SCAN relaxation of the crystal, with a search for lower electronic states, in our DFT code (8 atoms): 130 s on 32 vCPUs (Intel Xeon).", "r²SCAN Fermi sheets at 295 K, with their orbits in a magnetic field, in our DFT code (8 atoms): 255 s on 16 vCPUs (Intel Xeon).", "r²SCAN Fermi sheets at 0 K, with their orbits in a magnetic field, in our DFT code, 2 runs (8 atoms): 35 to 116 s each on 16 vCPUs (Intel Xeon).", "PBEsol Fermi sheets at 295 K, with their orbits in a magnetic field, in our DFT code (8 atoms): 276 s on 16 vCPUs (Intel Xeon).", "LAK Fermi sheets at 295 K, with their orbits in a magnetic field, in our DFT code (8 atoms): 308 s on 16 vCPUs (Intel Xeon).", "HSE06 Fermi sheets at 295 K, with their orbits in a magnetic field, in our DFT code (8 atoms): 414 s on 16 vCPUs (AMD EPYC 9755).", "r²SCAN with spin–orbit coupling Fermi sheets at 295 K, with their orbits in a magnetic field, in our DFT code, in which at least one calculation stopped for want of memory: 175 s on 16 vCPUs (Intel Xeon).", "r²SCAN with spin–orbit coupling Fermi sheets at 295 K, with their orbits in a magnetic field, in our DFT code (8 atoms): 118 s on 16 vCPUs (Intel Xeon).", "r²SCAN phonons and their Hall coefficient, in our DFT code (8 atoms): 5,747 s on 32 vCPUs (Intel Xeon).", "r²SCAN with spin–orbit coupling Fermi sheets at 295 K, for the sum over their triangles, in our DFT code (8 atoms): 146 s on 16 vCPUs (Intel Xeon)."]}